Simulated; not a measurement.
{"series": "Defects on a site of Au in fcc Au", "what_changes": "the guest", "about": "These values are gathered from the members' own records, and the series may have further members that aren't given here. A pair of members is compared in the methods that have both. The methods disagree on it if two put it in opposite orders, each by more than any stated margin, and it's otherwise too close to tell if one is within that margin. Signs are counted likewise. A percentage is null where the mean size is within the margin. Agreement between methods doesn't show that they're right.", "quantities": [{"quantity": "the relaxation volume, in Å³", "methods_and_checks": ["Plane-wave PAW DFT, from supercells' stresses, with each method on its own lattice. On about 4×4×4 k-points the main method (PBEsol, or RPBE in Fe, Co and Ni) missed 63 measured volumes of solutes and vacancies in elemental metals by just over 25% of their mean size on average, with every clear sign right, which narrowly fails a mark that was set beforehand. It was worst in iron and for both vacancies that were checked, whose contractions came out about twice the measured ones. No compound was checked. The series' departures from straight lines depend on the k-mesh, and are unsure."], "members": [{"member": "Ag on a site of Au", "PBEsol": -0.5, "r²SCAN": -0.3, "RPBE": 0.0}, {"member": "Al on a site of Au", "PBEsol": -2.0, "r²SCAN": -2.9, "RPBE": -3.3}, {"member": "Be on a site of Au", "PBEsol": -5.1, "r²SCAN": -4.3, "RPBE": -4.6}, {"member": "Cd on a site of Au", "PBEsol": 1.8, "r²SCAN": 1.8, "RPBE": 2.4}, {"member": "Co on a site of Au", "PBEsol": -5.1, "r²SCAN": -4.3, "RPBE": -4.9}, {"member": "Cr on a site of Au", "PBEsol": -2.2, "r²SCAN": -1.8, "RPBE": -2.2}, {"member": "Cu on a site of Au", "PBEsol": -4.7, "r²SCAN": -5.1, "RPBE": -5.1}, {"member": "Fe on a site of Au", "PBEsol": -3.8, "r²SCAN": -3.5, "RPBE": -4.1}, {"member": "Ga on a site of Au", "PBEsol": -1.0, "r²SCAN": -1.6, "RPBE": -1.2}, {"member": "Ge on a site of Au", "PBEsol": 1.1, "r²SCAN": 0.6, "RPBE": 0.9}, {"member": "Hf on a site of Au", "PBEsol": 2.9, "r²SCAN": 2.6, "RPBE": 2.4}, {"member": "In on a site of Au", "PBEsol": 3.4, "r²SCAN": 3.1, "RPBE": 3.7}, {"member": "Ir on a site of Au", "PBEsol": -3.2, "r²SCAN": -3.6, "RPBE": -4.4}, {"member": "Li on a site of Au", "PBEsol": -3.6, "r²SCAN": -3.8, "RPBE": -3.7}, {"member": "Mg on a site of Au", "PBEsol": -0.4, "r²SCAN": -0.9, "RPBE": -0.7}, {"member": "Mn on a site of Au", "PBEsol": -2.3, "r²SCAN": -1.8, "RPBE": -2.3}, {"member": "Mo on a site of Au", "PBEsol": -0.7, "r²SCAN": 0.3, "RPBE": -0.8}, {"member": "Nb on a site of Au", "PBEsol": 0.7, "r²SCAN": 0.6, "RPBE": -0.1}, {"member": "Ni on a site of Au", "PBEsol": -6.0, "r²SCAN": -6.4, "RPBE": -6.6}, {"member": "P on a site of Au", "PBEsol": 0.1, "r²SCAN": 1.3, "RPBE": 1.0}, {"member": "Pd on a site of Au", "PBEsol": -2.7, "r²SCAN": -2.8, "RPBE": -3.0}, {"member": "Pt on a site of Au", "PBEsol": -2.3, "r²SCAN": -2.6, "RPBE": -3.1}, {"member": "Re on a site of Au", "PBEsol": -2.1, "r²SCAN": -1.5, "RPBE": -2.7}, {"member": "Rh on a site of Au", "PBEsol": -3.6, "r²SCAN": -3.8, "RPBE": -4.4}, {"member": "Ru on a site of Au", "PBEsol": -3.5, "r²SCAN": -2.3, "RPBE": -4.4}, {"member": "S on a site of Au", "PBEsol": 1.3, "r²SCAN": 3.1, "RPBE": 3.3}, {"member": "Sb on a site of Au", "PBEsol": 7.1, "r²SCAN": 7.0, "RPBE": 7.4}, {"member": "Sc on a site of Au", "PBEsol": 1.7, "r²SCAN": 1.7, "RPBE": 1.8}, {"member": "Si on a site of Au", "PBEsol": -1.6, "r²SCAN": -2.2, "RPBE": -2.6}, {"member": "Sn on a site of Au", "PBEsol": 5.2, "r²SCAN": 4.9, "RPBE": 5.7}, {"member": "Ta on a site of Au", "PBEsol": 0.6, "r²SCAN": 0.3, "RPBE": -0.4}, {"member": "Ti on a site of Au", "PBEsol": -1.3, "r²SCAN": -1.1, "RPBE": -1.9}, {"member": "W on a site of Au", "PBEsol": -1.1, "r²SCAN": -0.7, "RPBE": -1.8}, {"member": "Y on a site of Au", "PBEsol": 7.8, "r²SCAN": 8.4, "RPBE": 8.9}, {"member": "Zn on a site of Au", "PBEsol": -2.7, "r²SCAN": -3.2, "RPBE": -3.0}, {"member": "Zr on a site of Au", "PBEsol": 3.6, "r²SCAN": 3.6, "RPBE": 3.2}, {"member": "a vacancy of Au", "PBEsol": -6.7, "r²SCAN": -6.9, "RPBE": -6.7}, {"member": "vanadium on a site of Au", "PBEsol": -2.1, "r²SCAN": -1.6, "RPBE": -2.3}], "agreement": {"margin": 0.7, "all methods": {"on_each_member's_sign": {"agree": 30, "disagree": 0, "too_close_to_tell": 8}, "on_each_pair's_order": {"agree": 556, "disagree": 2, "too_close_to_tell": 145}}, "r²SCAN against PBEsol": {"on_each_member's_sign": {"agree": 30, "disagree": 0, "too_close_to_tell": 8}, "on_each_pair's_order": {"agree": 574, "disagree": 1, "too_close_to_tell": 128}, "mean_difference": 0.0868, "mean_absolute_difference_as_percent_of_the_mean_size": 16.4, "mean_absolute_difference_in_changes_between_members_as_percent_of_their_mean_size": 17.6}, "RPBE against PBEsol": {"on_each_member's_sign": {"agree": 32, "disagree": 0, "too_close_to_tell": 6}, "on_each_pair's_order": {"agree": 583, "disagree": 1, "too_close_to_tell": 119}, "mean_difference": -0.174, "mean_absolute_difference_as_percent_of_the_mean_size": 19.1, "mean_absolute_difference_in_changes_between_members_as_percent_of_their_mean_size": 19.7}}}]}